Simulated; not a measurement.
{"formula": "C9H13N4NdO9", "space_group": "P-1", "property": "refractive index and optical absorption", "method": {"name": "r²SCAN+rVV10 by independent particles, moved to HSE06's gap, without excitons, local fields, phonons or spin–orbit coupling", "program": "our DFT code", "known_error": "We have no test with 4f electrons held in the core, and in our tests on 54 other crystals with direct gaps over 1.2 eV, it missed the refractive index measured below the gap by 3% on average."}, "notes": ["The onsets share the error of HSE06's gap. In our tests on six semiconductors with 4f electrons in the core, HSE06's gap was narrower than the measured one, mostly an edge of absorption, by 0.35 eV on average and by up to 0.6.", "Coordinates of k are in the reciprocal axes of the conventional cell.", "The remaining notes are on the crystal's structure and ground state.", "Nd is calculated as trivalent, with its 4f electrons held in the core, so their moment and levels are left out. Its PAW file is pslibrary's, regenerated with an added f projector that was set by agreement with VASP.", "The gap in r²SCAN+rVV10 is usually too narrow, but the 4f levels that are left out, above all Pr's and Tb's, can really lie inside a wide gap, and make the real one narrower still."], "structure": {"cell": {"a": 7.811, "b": 9.681, "c": 10.36, "alpha": 117.75, "beta": 106.97, "gamma": 94.97}, "sites": [["Nd", "2i", 0.2159, 0.2064, 0.3091], ["C", "2i", 0.0095, 0.5843, 0.2731], ["C", "2i", 0.0179, 0.1968, 0.9519], ["C", "2i", 0.0516, 0.7011, 0.2365], ["C", "2i", 0.0616, 0.3144, 0.9036], ["C", "2i", 0.1365, 0.5963, 0.4189], ["C", "2i", 0.1484, 0.5448, 0.8265], ["C", "2i", 0.2192, 0.4432, 0.0028], ["C", "2i", 0.265, 0.558, 0.9646], ["C", "2i", 0.4306, 0.6917, 0.0719], ["O", "2i", 0.0767, 0.1197, 0.4517], ["O", "2i", 0.1342, 0.9125, 0.1294], ["O", "2i", 0.1258, 0.8732, 0.8256], ["O", "2i", 0.1365, 0.2145, 0.0743], ["O", "2i", 0.1559, 0.4688, 0.4188], ["O", "2i", 0.2185, 0.7379, 0.5367], ["O", "2i", 0.4504, 0.3894, 0.5815], ["O", "2i", 0.4498, 0.0851, 0.4129], ["O", "2i", 0.4985, 0.2722, 0.2571], ["N", "2i", 0.3309, 0.1453, 0.7233], ["N", "2i", 0.3434, 0.1061, 0.8301], ["N", "2i", 0.4723, 0.2721, 0.7811], ["N", "2i", 0.4912, 0.2058, 0.9604], ["H", "2i", 0.0367, 0.8491, 0.538], ["H", "2i", 0.1491, 0.1194, 0.5471], ["H", "2i", 0.1733, 0.8025, 0.3153], ["H", "2i", 0.1769, 0.6354, 0.7967], ["H", "2i", 0.1565, 0.9092, 0.9362], ["H", "2i", 0.2068, 0.957, 0.8227], ["H", "2i", 0.3061, 0.4529, 0.1109], ["H", "2i", 0.3827, 0.7343, 0.6793], ["H", "2i", 0.4491, 0.5028, 0.6367], ["H", "2i", 0.4412, 0.9711, 0.3552], ["H", "2i", 0.4219, 0.8594, 0.5577], ["H", "2i", 0.4657, 0.3509, 0.6569], ["H", "2i", 0.4972, 0.2383, 0.1505]], "relaxed_in": "r²SCAN+rVV10", "starting_structure": "a measured one from the Crystallography Open Database"}, "values": {"refractive_index_at_long_wavelengths": 1.79, "electronic_permittivity": 3.19, "refractive_index_at_589_nm": 1.83, "refractive_index_at_589_nm_by_polarisation": {"at 35° from a": 1.58, "at 30° from c": 1.91, "at 55° from a": 1.98}, "birefringence_at_long_wavelengths": 0.348, "birefringence_at_589_nm": 0.395, "abbe_number": 23, "onset_of_direct_absorption_at_1_per_μm_eV": 4.1, "onset_above_band_gap_eV": 0.11, "onset_of_direct_absorption_at_10_per_μm_eV": 4.33, "direct_absorption_at_589_nm_per_μm": 0, "efficiency_of_an_ideal_solar_cell_0.5_μm_thick_by_direct_absorption_percent": 0.0}, "ground_state": {"method": "r²SCAN+rVV10", "program": "our DFT code", "energy_above_hull_meV_per_atom": 156, "magnetic_order_without_4f_moments": "none"}, "notes_on_the_results": {"notes": ["Every transition is moved up by 0.74 eV, which makes the least direct gap 4.10 eV, as in HSE06. The band gap in HSE06 is 3.99 eV, and without phonons nothing is absorbed between the two.", "The transition across r²SCAN+rVV10's least direct gap, at the zone-boundary point k = (0, 0, 0.5), is forbidden or nearly so: its Kane energy 2|p|²/m is under 0.01 eV. The first transition at that point whose mean Kane energy is 1 eV or more lies 0.39 eV higher.", "Some polarisation reaches 1 per μm at 4.10 eV, and at 4.34 eV all of them do, a spread of 0.24 eV. The first polarisation lies at 50° from a and the last nearly perpendicular to the ac plane, 77° apart.", "Up to 11 eV, the mean ε₂, smoothed by 0.1 eV, has peaks of 3.7 at 5.1 eV, 2.1 at 6.0 eV, 1.7 at 7.5 eV and 1.7 at 9.8 eV.", "Local fields would lower the index and the absorption most for light polarised perpendicular to its chains. The 4f electrons of Nd are held in the core, so every transition from or to them is missing, and the real crystal can absorb light below these onsets.", "The remaining notes are on the crystal's structure and ground state.", "Its volume ends 5% smaller than in the measured structure from which it began. The calculation leaves out thermal and zero-point expansion."]}, "run_times": {"this_property": ["Our DFT code, HSE06 single point with band energies (72 atoms, 12 k-points, bands at 6 k-points): 6.0 min on 32 vCPUs (AMD EPYC).", "Our DFT code, r²SCAN+rVV10 single point with independent-particle optics (72 atoms, 36 k-points, 307 bands, k·p interpolation between the k-points): 1.9 min on 16 vCPUs (AMD EPYC).", "Our DFT code, r²SCAN+rVV10 single point with independent-particle optics (72 atoms, 36 k-points, 1 k-point for the optics, 108 empty bands): 62 s on 16 vCPUs (AMD EPYC).", "Together these used 4.0 vCPU-hours."]}}